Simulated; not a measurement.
{"formula": "NdFe4Al8", "space_group": "I4/mmm", "property": "optical response and colour of a metal", "method": {"name": "r²SCAN", "program": "our DFT code", "known_error": "In our tests on 21 metals, its reflectance near 633 nm missed the measured one by 4 percentage points in the median, but by 19 to 28 in copper, TiN and AuAl₂, and in an earlier test by 38 in VN."}, "notes": ["The spectrum is that of independent particles, without local fields or spin–orbit coupling. The free electrons' damping isn't calculated, but taken as 0.1 eV. The transitions between bands are smeared by 0.1 eV, and their lifetimes, which would smooth peaks and dips, are left out.", "A reflectance is a flat surface's at normal incidence, and the colour is that of its mirror reflection in daylight. They and ε are means over polarisations. The film is free-standing and has that mean ε, and the sunlight is AM1.5G. The sphere is far smaller than the wavelength, and a value for a range is a mean over photon energy.", "These are the figures of the magnetic order that is given, and can change much with that order. The plasma energy and colour can be far off if the moments are false. The 4f electrons of Nd are held in the core, so every transition from or to them is missing.", "The lowest plasmon is taken as the first energy at which ε₁ rises through zero with an ε₂ under 2, or under 5 if that zero is sharp. The strongest peak of energy loss can lie far higher. Over 8 eV ε₁ often grazes zero, so the plasmon can be many eV wide, and another zero could have counted. Its energy hasn't been tested against measurement.", "The remaining notes are on the crystal's structure and ground state.", "Nd is calculated as trivalent, with its 4f electrons held in the core, so their moment and levels are left out. Its PAW file is pslibrary's, regenerated with an added f projector that was set by agreement with VASP.", "r²SCAN can give a metal moments that are too large, or that the real one lacks, and can choose the wrong order."], "caution": "The crystal's structure or ground state is in some doubt; see the notes after the results.", "values": {"unscreened_plasma_energy_of_free_electrons_eV": 3.84, "least_unscreened_plasma_energy_over_polarisations_eV": 3.11, "polarisation_of_plasmon_and_onset": "across c", "lowest_plasmon_eV": 16.83, "interband_onset_eV": null, "reflectance_percent": {"450 nm": 48, "550 nm": 48, "633 nm": 53, "650 nm": 53}, "permittivity_at_633_nm": {"ε1": 0.11, "ε2": 19}, "interband_ε2": {"0.5 eV": 59, "0.75 eV": 36, "1 eV": 29, "1.25 eV": 25, "1.5 eV": 24, "2 eV": 18, "3 eV": 16, "5 eV": 13}, "colour_CIELAB": {"L*": 75, "a*": 4, "b*": 1, "C*": 4}, "sunlight_absorbed_by_an_opaque_piece_percent": 44, "daylight_through_a_10_nm_film_percent": 27, "width_of_hyperbolic_range_eV": 0.0, "absorption_of_a_small_sphere_in_water_um2_per_um3": {"400 to 700 nm": 14, "700 to 1350 nm": 5.5}, "mean_interband_ε2_from_800_to_2500_nm": 32}, "structure": {"cell": {"a": 8.807, "c": 5.01}, "sites": [["Nd", "2a", 0, 0, 0], ["Fe", "8f", 0.25, 0.25, 0.25], ["Al", "8i", 0.3437, 0, 0], ["Al", "8j", 0.2745, 0.5, 0]], "relaxed_in": "r²SCAN", "starting_structure": "a calculated one from the Materials Project"}, "ground_state": {"method": "r²SCAN", "program": "our DFT code", "energy_above_hull_meV_per_atom": 0, "magnetic_order_without_4f_moments": "ferromagnetic", "kind_of_order_is_decided_in_this_method": false}, "notes_on_the_results": {"notes": ["The free electrons' plasma energy is 3.84 eV (4.2 across c and 3.1 along c). The plasmon is given for light polarised across c, where the crystal conducts best. That polarisation's ε₁ first rises through zero at 2.21 eV, but with an ε₂ of 16 that is too damped to count as a plasmon. The lowest zero that is sharp, or has little loss, is the plasmon at 16.83 eV.", "For light polarised across c, the ε₂ of the transitions between bands is already over 1 at 0.3 eV, the lowest energy that is looked at, so no onset is given. A clear window, in which it stays under 1 just above the plasmon, is looked for only where the plasmon lies under 5 eV.", "At 633 nm, by axis, ε is −1.1 + 18i across c and 2.6 + 20i along c.", "The absorption of a small sphere of it in water has no strong, clear peak between 0.5 and 5 eV, but rises to 41 μm² per μm³ by 5 eV. The sphere's plasmon needs ε₁ near −3.5 and a small ε₂.", "From 0.66 eV to 2.20 eV, ε₁ is negative for one polarisation and positive for another, and that is the widest of several such stretches. But to count as hyperbolic it has to be larger in size than ε₂ in both, and no such range is 0.05 eV wide. Within that stretch it comes nearest at 0.88 eV, where ε is −19 + 34i across c and 8.6 + 33i along c.", "The remaining notes are on the crystal's structure and ground state.", "The magnetic order is undecided, since the lowest states are too close to rank with confidence."]}, "run_times": {"this_property": ["Our DFT code, r²SCAN single point with independent-particle optics (13 atoms, 500 k-points, 85 empty bands, spin-polarised): 13 min on 16 vCPUs (AMD EPYC)."]}}